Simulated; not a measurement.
{"formula": "LaGaO3", "space_group": "Pnma", "property": "the elastic constants, and the bulk, shear and Young's moduli", "method": {"name": "small strains, starting from the crystal as relaxed in revPBE", "program": "our DFT code", "run_in": "revPBE", "as_run": ["Our DFT code strained the relaxed crystal, in revPBE."], "in_general": "The cell is strained slightly along each independent direction, its atoms are relaxed, and the elastic constants are read from the stresses, in the ground state's own method and magnetic order. The moduli are Hill's means for a dense polycrystal at 0 K. They say how a perfect crystal gives at first, and nothing of when it yields or breaks. Our DFT code, VASP or ABINIT gives the forces and stresses, and our own scripts fit the constants to them. Outside our DFT code they also relax the atoms, and they correct VASP's stress for its cutoff."}, "notes": ["Our DFT code strained the relaxed crystal, in revPBE."], "values": {"bulk_modulus_in_GPa": 145, "shear_modulus_in_GPa": 72, "Young's_modulus_in_GPa": 185}, "structure": {"cell": {"a": 5.635, "b": 7.933, "c": 5.588}, "sites": [["La", "4c", 0.0359, 0.25, 0.4916], ["Ga", "4a", 0, 0, 0], ["O", "4c", -0.0171, 0.25, 0.9216], ["O", "8d", 0.2138, 0.5422, 0.7151]], "relaxed_in": "revPBE", "starting_structure": "a measured one from the Crystallography Open Database"}, "notes_on_the_results": {"notes": ["Elastic constants in GPa (atoms relaxed under strains of about 1%, x along a and y in the plane of a and b): C₁₁ = 206, C₁₂ = 96.5, C₁₃ = 93.6, C₂₂ = 224, C₂₃ = 118, C₃₃ = 267, C₄₄ = 82.8, C₅₅ = 59.7, C₆₆ = 92.8.", "A polycrystal, by Hill's mean: bulk modulus 145 GPa, shear modulus 71.7 GPa, Young's modulus 185 GPa, Poisson's ratio 0.29."]}, "run_times": {"this_calculation": ["Our DFT code, revPBE relaxation in a fixed cell for the elastic constants, 6 runs (20 atoms, 72 k-points): from 11 s (5 steps) to 32 s (6 steps) on 16 vCPUs, summing to 1.9 min.", "Our DFT code, revPBE relaxation in a fixed cell for the elastic constants (20 atoms, 72 k-points, 3 steps): 22 s on 4 vCPUs (AMD EPYC).", "Together these used 32 vCPU-minutes."]}}